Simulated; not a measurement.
{"formula": "Pt4Cu3", "space_group": "C2/m", "property": "Bader charges", "method": {"name": "r²SCAN, with Bader's analysis of the density", "program": "our DFT code", "known_error": "In our tests on over 100 crystals, our DFT code's and VASP's mean charges of an element differed by 0.01 e in the median, and by about 0.3 e at most, in perchlorates, where our DFT code's match a calculation with all the electrons."}, "notes": ["Sites are numbered by element in the order of the structure's list, and are given only where an element's atoms differ by 0.05 e or more.", "A Bader charge is not an oxidation state: in a salt it's usually smaller, and in an alloy it also counts how the atoms share the space.", "Our own script averages the atoms' charges, and gives any maximum of the density on a bond between two like atoms of a non-metal or metalloid to those atoms.", "Electrons between the atoms, as in an electride, count as an atom's unless the density has a maximum there.", "The values leave out spin–orbit coupling."], "caution": "The crystal's structure or ground state is in some doubt; see the notes after the results.", "structure": {"cell": {"a": 8.509, "b": 3.843, "c": 5.958, "beta": 98.01}, "sites": [["Pt", "4i", 0.144, 0, 0.4221], ["Pt", "4i", 0.4294, 0, 0.2653], ["Cu", "2a", 0, 0, 0], ["Cu", "4i", 0.2814, 0, 0.8605]], "relaxed_in": "r²SCAN", "starting_structure": "a calculated one from the Alexandria database"}, "values": {"mean_charges_e": {"Pt": -0.26, "Cu": 0.35}, "charges_of_unlike_sites_e": {"Pt1": -0.18, "Pt2": -0.34}, "mean_basin_volumes_Å3": {"Pt": 16.2, "Cu": 10.5}}, "ground_state": {"method": "r²SCAN", "program": "our DFT code", "energy_above_hull_meV_per_atom": 45, "magnetic_order": "none"}, "notes_on_the_results": {"notes": ["The remaining notes are on the crystal's structure and ground state.", "Another structure of this formula, one from Alexandria in space group R3, lies 7 meV per atom below the crystal."]}, "run_times": {"this_property": ["Our DFT code, r²SCAN single point with Bader charges (7 atoms, 960 k-points): 17 s on 16 vCPUs (AMD EPYC)."]}}